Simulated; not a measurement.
{"formula": "Sr2InTaO6", "space_group": "C2/m", "property": "point defect", "of": {"defect": "Sn on In's site"}, "method": {"name": "HSE06 supercell at one k-point, with the atoms held where r²SCAN left them after a search in PBEsol, and corrected for its size", "program": "VASP 6.6.1, with our DFT code for the band gap and the permittivities, and pydefect 0.10.1 for the correction", "known_error": "Twenty donors' levels were 0.13 eV from measured ones on average, but the eight deeper than 0.1 eV were 0.3 off and the worst 1.2."}, "notes": ["Charges from +1 to −1 were calculated, in a supercell of 60 atoms whose images lie 9.9 Å apart. There, at one mean-value k-point, away from Γ, VASP relaxed eleven defect structures with PBEsol, and then, with r²SCAN, the best at each charge that the defect held. A relaxation stops, often at its first step in the second functional, once it is predicted to gain under 4 meV more in the first or 8 meV in the second, and that gain is counted. One that runs out of steps may have up to 50 meV left. The size correction (after Kumagai and Oba) uses a static permittivity of 18 to 32 by axis.", "Only the nearest neighbours are listed, so longer bonds may be left out.", "In such a compound of Ta, HSE06's gap may be too wide as well as too narrow, and the levels' depths err with it.", "The remaining notes are on the crystal's structure and ground state.", "In a wide-gap oxide of Ti, V, Nb, Ta, Mo or W, the gap in r²SCAN is typically 0 to 15% below the measured edge of absorption, by our tests."], "caution": "Some of these results are doubtful; see the notes after them.", "values": {"host_band_gap_eV": 5.72, "stable_charges": [1, -1], "transition_levels": [{"charges": "+1/-1", "above_valence_band_eV": 4.62, "below_conduction_band_eV": 1.1}]}, "structure": {"cell": {"a": 9.923, "b": 5.746, "c": 5.785, "beta": 125.39}, "sites": [["Sr", "4i", 0.2495, 0, 0.7412], ["In", "2a", 0, 0, 0], ["Ta", "2d", 0, 0.5, 0.5], ["O", "4i", 0.261, 0, 0.1848], ["O", "8j", 0.0415, 0.2585, 0.3029]], "relaxed_in": "r²SCAN", "starting_structure": "a calculated one from the Materials Project"}, "ground_state": {"method": "r²SCAN", "program": "our DFT code", "energy_above_hull_meV_per_atom": 0, "magnetic_order": "none"}, "notes_on_the_results": {"notes": ["VASP then ran HSE06 on four of the defect's structures and on the perfect cell, with the atoms held. Those are the states that were stable in r²SCAN or might become so, and the hybrid hasn't tested any other charge. The valence-band top is the perfect cell's highest level, moved by r²SCAN's step from its k-point to the true top, and the gap of 5.7 eV is HSE06's by our DFT code. These values leave out spin–orbit coupling, which narrows the ground state's gap by 0.02 eV.", "As the Fermi level rises through the gap, the defect's charge goes from +1 to −1. (+1/−1) lies 4.62 eV above the valence-band top and 1.10 eV below the conduction-band bottom. It takes more than one electron at once (negative U), and there the charge 0 lies 0.59 eV higher.", "Counting from the valence-band top, the study from r²SCAN's energies, in the same gap, has (+1/−1) at 4.70 eV. Not all of that study's levels are settled.", "At a charge of +1, it has 6 O at 2.08 Å, where In had 6 O at 2.15 Å. At a charge of −1, it has 6 O at 2.23 to 2.42 Å, where In had 6 O at 2.15 Å.", "Another form of this crystal is 4 meV per atom lower, so this one may be unstable to a distortion that this supercell can't hold."]}, "run_times": {"this_property": ["Our DFT code, r²SCAN single point (10 atoms, 4×4×4 k-mesh): 10 s on 4 vCPUs (AMD EPYC).", "Our DFT code, HSE06 single point with band energies (10 atoms, 48 k-points, bands at 4 k-points): 37 s on 16 vCPUs (AMD EPYC).", "Our DFT code, r²SCAN single point with band energies (10 atoms, 5×5×5 k-mesh, bands at 4 k-points): 11 s on 4 vCPUs (AMD EPYC).", "Our DFT code, r²SCAN DFPT Γ-point phonons, permittivity and Born charges with their ground state (10 atoms, 4×4×4 k-mesh, further k-points of its own for the field's response): 16 s on 16 vCPUs (AMD EPYC).", "pydefect, finite-size charge corrections, 17 runs: 2 to 5 s each on 4 vCPUs, summing to 52 s.", "Its runs, timed or not, include those on the perfect crystal, and the semilocal search for the defect's structures."]}}